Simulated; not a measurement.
{"formula": "K2Na4Co2O5", "space_group": "P4_2/mnm", "property": "lattice thermal conductivity", "of": {"temperature_K": 300}, "method": {"name": "harmonic phonons by finite displacements in r²SCAN+U", "program": "Our DFT code for the forces and phonopy 4.13 for the interpolation, with our own scripts for the force constants and sums", "known_error": "In our tests of r²SCAN, 11 of 136 crystals with a measured structure had an imaginary mode, and in 7 crystals whose lowest mode was at 20i to 73i cm⁻¹, VASP's lay within 9 cm⁻¹ of it."}, "notes": ["Its magnetic state has less symmetry than its space group, as has any distortion that comes with it, which can split modes, and where it makes two kinds of one named point, the softer is listed.", "The remaining notes are on the crystal's structure and ground state.", "In our tests on oxides, the gap in r²SCAN with a U missed measured ones by 0.5 eV on average, and was about as often too wide as too narrow.", "r²SCAN+U can choose the wrong magnetic order, or give one to a crystal that really has none."], "caution": "The crystal's structure or ground state is in some doubt; see the notes after the results.", "structure": {"cell": {"a": 6.289, "c": 10.316}, "sites": [["K", "4f", 0.3042, 0.3042, 0], ["Na", "4d", 0, 0.5, 0.25], ["Na", "4e", 0, 0, 0.2207], ["Co", "4g", 0.2139, 0.7861, 0], ["O", "2a", 0, 0, 0], ["O", "8j", 0.2158, 0.2158, 0.3358]], "relaxed_in": "r²SCAN+U (U = 2.3 eV on Co)", "starting_structure": "a measured one from the Crystallography Open Database"}, "values": {"conductivity_W_per_m_K": null}, "ground_state": {"method": "r²SCAN+U", "program": "our DFT code", "energy_above_hull_meV_per_atom": 0, "magnetic_order": "antiferromagnetic"}, "notes_on_the_results": {"notes": ["No conductivity was calculated, since the Boltzmann equation needs every phonon to be real.", "There are imaginary modes at 4 of the 8 wavevectors that were calculated. The lowest calculated mode is 36i cm⁻¹ at X. It has 68% of its kinetic energy on K, 15% on Co and 12% on O, and moves the atoms mostly along c. K moves furthest. So the crystal would distort at 0 K, unless zero-point motion prevents it. Heat can make such a structure stable, which harmonic phonons can't show.", "The remaining notes are on the crystal's structure and ground state.", "The lowest calculated mixture of competing phases rests on the fitted energy of Co, with which that metal's compounds are usually off by 0.1 eV for each of its atoms, and seldom by over 0.3. Alloys and other metal-rich compounds of Co are left out in r²SCAN+U, and one of them might lower the mixture."]}, "run_times": {"this_property": ["Our DFT code, r²SCAN+U single point, 105 runs (spin-polarised): from 37 s (26 atoms, 64 k-points) to 3.0 min (52 atoms, 32 k-points) on 16 vCPUs (AMD EPYC), summing to 3.0 h.", "Our DFT code, PBEsol+U single point, 2 runs (26 atoms, 36 k-points, spin-polarised): 40 to 42 s each on 4 vCPUs (AMD EPYC).", "Our DFT code, PBEsol+U single point (26 atoms, 100 k-points, spin-polarised): 25 s on 16 vCPUs (AMD EPYC).", "Our DFT code, PBEsol+U search for the lowest filling of the orbitals (26 atoms, 8 k-points, spin-polarised, light settings): 51 s on 4 vCPUs (AMD EPYC).", "Our DFT code, PBEsol+U relaxation (26 atoms, 36 k-points, spin-polarised, 6 steps): 27 s on 16 vCPUs (AMD EPYC).", "Our DFT code, PBEsol+U single point with band energies, 2 runs (26 atoms, 100 k-points, spin-polarised): 27 s (bands at 10 k-points) and 40 s (bands at 39 k-points) on 16 vCPUs (AMD EPYC).", "Our DFT code, PBEsol+U DFPT permittivity and Born charges with their ground state (26 atoms, 36 k-points, further k-points of its own for the field's response, spin-polarised): 81 s on 16 vCPUs (AMD EPYC).", "phonopy, phonon spectrum and thermal properties from given force constants (26 atoms): 5 s on 4 vCPUs (AMD EPYC).", "phonopy, phonon density of states from given force constants (26 atoms): 3 s on 4 vCPUs (AMD EPYC).", "Together these used 50 vCPU-hours."]}}